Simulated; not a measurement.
{"material": "Pm-3n V₃Sb(110) on Pm-3m Ti₃AlN(110)", "family": "joints between two conductors", "design": {"substrate": "Ti3AlN", "film": "V3Sb", "fit": 1}, "method": "One abrupt interface between two stoichiometric slabs in vacuum, at 0 K, with the film strained to the substrate. Indices are on the axes of each space group's standard setting. Each crystal was relaxed beforehand in r²SCAN+rVV10 in VASP. The learned potential PET-MAD ranked its faces and endings, and with D3 chose the arrangement, and but for magnetic metals and some other magnets set the film's thinning and inner displacements and each slab's far face, which DFT holds as they are. r²SCAN+rVV10 in our DFT code (PAW, 480 eV, dipole correction) relaxed up to 6 Å on each side of the interface, and the same atoms of each slab alone, for up to three pairs of endings. The values are those of the pair with the highest work of separation less the cost of its two cuts, which is the potential's less what the bare slabs gain in DFT.", "check_against_measurements": {"summary": "The works were compared with published values for 30 pairs. The 6 pairs of solid elements, whose values rest on estimated surface energies, were 0.27 J/m² off (root mean square), but the 24 of a metal on a carbide, nitride or boride, mostly measured as liquid drops and then raised by 28% (the median by which the solid metals' calculated surface energies exceed their liquids' measured surface tensions), were 1.3 J/m² too high on average, and their differences hardly beat predicting none (1.15 against 1.26 J/m²). The work functions of 41 faces, nearly all of elements, were 0.31 eV off, and 0.11 eV too low on average. Works between other compounds, and the distance, are unchecked. About a fifth of the library was added after this comparison: most of its magnets, ordered alloys and semimetals, every crystal of over 24 atoms, and those with Pr, Nd or a noble gas.", "properties": {"work of separation": {"bar": "missed, with an error in a change of 1.18 J/m², against a bar of 0.45 and 1.44 for predicting no change", "least_change_taken_as_resolved": "1.45 J/m²"}, "contact potential": {"bar": "missed, with an error in a change of 0.41 eV, against a bar of 0.30 and 0.82 for predicting no change", "least_change_taken_as_resolved": "0.45 eV"}}}, "warnings": ["Nothing tests how far the two crystals would react in time, or whether this interface could be grown. Other faces, endings or oxygen contents can give very different values."], "substrate": {"formula": "Ti3AlN", "space_group": "Pm-3m", "lattice_lengths_A": [4.11, 4.11, 4.11], "face": "(110)", "cells_in_the_ending": 1, "outer_planes_before_relaxing": "Ti₂, TiAlN at 1.5 Å, Ti₂ at 2.9 Å", "on_the_relaxed_bare_face": "each element's outermost atom lies at a depth of 0.0 Å for Ti, 1.3 Å for Al and 1.3 Å for N", "bare_work_function_eV": 3.46}, "film": {"formula": "V3Sb", "space_group": "Pm-3n", "lattice_lengths_A": [4.899, 4.899, 4.899], "face": "(110)", "cells_in_the_ending": 1, "outer_planes_before_relaxing": "V₂, V₂ at 0.9 Å, V₂ at 1.7 Å, Sb₂ at 2.6 Å", "on_the_relaxed_bare_face": "each element's outermost atom lies at a depth of 0.0 Å for V and 2.5 Å for Sb", "note": "The lattice lengths are the unstrained crystal's, and the bare levels the strained film's.", "bare_work_function_eV": 3.86}, "fit": "2 cells of V₃Sb(110) on 3 of Ti₃AlN(110), with [1-10] along [1-11], in 71.7 Å² and 124 atoms; the film is strained by +2.8% and +2.8% in the plane and −1.8% along its normal", "values": {"work_of_separation_J_per_m2": 5.51, "shortest_distance_across_A": 2.44, "contact_potential_eV": 0.4}, "standard_errors": {"work_of_separation_J_per_m2": 0.12, "contact_potential_eV": 0.13, "shortest_distance_across_A": 0.24}, "definitions": {"work_of_separation_J_per_m2": "The energy to part the interface into two relaxed slabs, with the film still strained.", "shortest_distance_across_A": "The shortest distance between an atom of the substrate and one of the film.", "contact_potential_eV": "The film's work function less the substrate's, on the bare faces that join.", "standard_errors": "Rough allowances for tied endings, a field in a slab, charge in r²SCAN's bands or a semimetal's gap on the k-mesh. They aren't statistical, and leave out the method's own error."}, "search": ["the learned potential PET-MAD, with D3's dispersion, relaxed 80 placings of 9 pairs of endings, and has a work of separation of 5.93 J/m² for this one", "Ti₃AlN ends, before relaxing and in one cell of its face, in Ti₂, TiAlN at 1.5 Å, Ti₂ at 2.9 Å", "V₃Sb ends, before relaxing and in one cell of its face, in V₂, V₂ at 0.9 Å, V₂ at 1.7 Å, Sb₂ at 2.6 Å"], "other_endings": ["in the same DFT with Ti₃AlN ending in TiAlN, Ti₂ at 1.5 Å, TiAlN at 2.9 Å, which ranks 0.26 J/m² behind: contact potential +0.14 eV and work of separation 5.26 J/m², with a bare work function of 3.72 eV for Ti₃AlN and V–N nearest across (its joined cell's furthest atom, of V, moved 0.52 Å)", "in the same DFT with Ti₃AlN ending in Ti, TiAlN at 1.5 Å, Ti₂ at 2.9 Å (the cut goes through a plane of Ti₂, and leaves it partly filled, with Ti), which ranks 0.70 J/m² behind: contact potential +0.90 eV and work of separation 4.76 J/m², with a bare work function of 2.96 eV for Ti₃AlN and V–N nearest across (its joined cell's furthest atom, of V, moved 2.91 Å; less sure, for a rearranged joined cell)", "another pair of endings ties with the first, in this ranking or in the potential's alone, so its values could have come first"], "bonding": "shortest distance across 2.44 Å (V–Ti, the film's atom first); contacts within 1.17 times their covalent radii and 0.7 Å of both atoms' shortest: V–Ti 40.5 per nm² at 2.44–3.46 Å, V–Al 2.8 per nm² at 2.69 Å", "structure": {"cell_A": [[4.11, 5.812, 0.0], [-8.219, 5.812, 0.0], [0.0, 0.0, 38.4]], "symbols": "Ti Al N Ti Ti Ti Al N Ti Ti Ti Al N Ti Ti Ti Al N Ti Ti Ti Al N Ti Ti Ti Al N Ti Ti Ti Al N Ti Ti Ti Al N Ti Ti Ti Al N Ti Ti Ti Al N Ti Ti Ti Al N Ti Ti Ti Al N Ti Ti Sb Sb V V V V V V Sb Sb V V V V V V Sb Sb V V V V V V Sb Sb V V V V V V Sb Sb V V V V V V Sb Sb V V V V V V Sb Sb V V V V V V Sb Sb V V V V V V", "substrate_atoms": 60, "positions_from_the_learned_potential_A": [[-4.11, 8.72, 7.2], [-4.11, 5.82, 7.44], [-2.05, 8.72, 7.37], [-2.06, 7.22, 8.66], [-6.17, 4.41, 8.67], [-4.12, 5.81, 10.26], [-4.11, 8.72, 10.18], [-2.06, 5.82, 10.18], [-6.16, 4.36, 11.64], [-2.05, 7.26, 11.65], [-4.11, 8.69, 13.06], [-4.11, 5.8, 13.1], [-2.06, 8.71, 13.09], [-2.04, 7.23, 14.5], [-2.1, 10.1, 14.58], [-4.1, 5.76, 16.04], [-4.07, 8.67, 16.07], [-2.04, 5.83, 15.96], [-6.34, 4.52, 17.54], [-1.89, 7.38, 17.33], [-0.01, 2.91, 7.2], [-0.0, 0.0, 7.44], [-6.16, 8.72, 7.37], [-6.17, 7.22, 8.66], [2.05, 4.41, 8.67], [4.1, 5.81, 10.26], [-0.0, 2.91, 10.18], [-6.17, 5.82, 10.18], [2.05, 4.36, 11.64], [-6.16, 7.26, 11.65], [0.0, 2.88, 13.12], [-4.11, 11.61, 13.1], [2.05, 2.91, 13.09], [-6.13, 7.25, 14.52], [2.1, 4.3, 14.59], [-0.02, 0.04, 15.97], [-0.03, 2.86, 16.04], [-6.16, 5.82, 15.96], [2.2, 4.4, 17.41], [-6.16, 7.35, 17.37], [-0.01, 8.72, 7.2], [-0.0, 5.82, 7.44], [-2.05, 2.91, 7.37], [2.05, 7.22, 8.66], [-2.06, 4.41, 8.67], [-0.01, 5.81, 10.26], [-0.0, 8.72, 10.18], [2.05, 5.82, 10.18], [-2.06, 4.36, 11.64], [2.06, 7.26, 11.65], [-4.11, 2.91, 13.07], [0.0, 5.79, 13.1], [-2.05, 2.9, 13.08], [2.02, 7.23, 14.5], [-2.03, 4.31, 14.56], [0.01, 5.74, 16.01], [-4.1, 2.94, 15.92], [2.03, 5.86, 15.99], [-2.02, 4.5, 17.5], [1.88, 7.36, 17.46], [-2.1, 1.68, 31.2], [-2.11, 6.03, 31.2], [-0.56, 8.22, 30.35], [0.46, 5.3, 30.35], [-2.1, 3.85, 29.46], [-4.16, 5.31, 29.46], [-1.55, 6.82, 28.67], [1.45, 6.7, 28.67], [-0.05, 4.58, 27.8], [-4.16, 3.12, 27.8], [-2.64, 5.28, 27.02], [-1.57, 2.43, 27.02], [-0.05, 6.76, 26.13], [-2.1, 8.21, 26.13], [-3.64, 3.86, 25.25], [-0.57, 3.84, 25.25], [-2.1, 1.67, 24.43], [-2.1, 6.03, 24.43], [-0.58, 8.19, 23.64], [0.48, 5.32, 23.63], [-2.1, 3.86, 22.79], [-4.16, 5.31, 22.78], [-1.59, 6.78, 21.85], [1.49, 6.74, 21.85], [-0.11, 4.55, 21.1], [-4.1, 3.15, 21.12], [-2.63, 5.29, 20.07], [-1.63, 2.44, 20.02], [-0.14, 6.7, 19.34], [-2.11, 8.35, 19.64], [-4.1, 3.66, 18.5], [0.02, 3.56, 18.61], [-6.21, 4.58, 31.2], [2.0, 3.12, 31.2], [3.55, 5.31, 30.35], [-3.65, 8.21, 30.35], [-6.21, 6.76, 29.46], [-0.05, 2.4, 29.46], [2.56, 3.91, 28.67], [-2.66, 9.61, 28.67], [-4.16, 7.49, 27.8], [-0.05, 0.22, 27.8], [1.47, 2.37, 27.02], [-5.68, 5.33, 27.02], [-4.16, 9.67, 26.13], [2.01, 5.31, 26.13], [0.47, 0.96, 25.25], [-4.68, 6.75, 25.25], [-6.21, 4.58, 24.43], [2.01, 3.13, 24.43], [3.53, 5.28, 23.65], [-3.63, 8.23, 23.63], [-6.21, 6.77, 22.79], [-0.05, 2.41, 22.78], [2.52, 3.87, 21.86], [-2.62, 9.63, 21.85], [-4.21, 7.47, 21.1], [0.01, 0.23, 21.14], [1.49, 2.38, 20.05], [-5.72, 5.35, 20.02], [-4.22, 9.62, 19.32], [1.98, 5.45, 19.62], [0.03, 0.73, 18.56], [-4.1, 6.54, 18.59]], "relaxed_positions_A": [[-4.11, 8.72, 7.2], [-4.11, 5.82, 7.44], [-2.05, 8.72, 7.37], [-2.06, 7.22, 8.66], [-6.17, 4.41, 8.67], [-4.12, 5.81, 10.26], [-4.11, 8.72, 10.18], [-2.06, 5.82, 10.18], [-6.16, 4.36, 11.64], [-2.05, 7.26, 11.65], [-4.1, 8.69, 13.05], [-4.1, 5.79, 13.11], [-2.05, 8.71, 13.09], [-2.02, 7.21, 14.5], [-2.13, 10.1, 14.59], [-4.09, 5.77, 16.03], [-4.07, 8.65, 16.07], [-2.04, 5.81, 15.99], [-6.37, 4.51, 17.55], [-1.92, 7.36, 17.36], [-0.01, 2.91, 7.2], [-0.0, 0.0, 7.44], [-6.16, 8.72, 7.37], [-6.17, 7.22, 8.66], [2.05, 4.41, 8.67], [4.1, 5.81, 10.26], [-0.0, 2.91, 10.18], [-6.17, 5.82, 10.18], [2.05, 4.36, 11.64], [-6.16, 7.26, 11.65], [0.0, 2.85, 13.15], [-4.12, 11.61, 13.1], [2.05, 2.91, 13.09], [-6.11, 7.23, 14.5], [2.13, 4.28, 14.61], [-0.02, 0.1, 15.94], [-0.02, 2.86, 16.1], [-6.15, 5.81, 15.97], [2.3, 4.42, 17.45], [-6.15, 7.34, 17.35], [-0.01, 8.72, 7.2], [-0.0, 5.82, 7.44], [-2.05, 2.91, 7.37], [2.05, 7.22, 8.66], [-2.06, 4.41, 8.67], [-0.01, 5.81, 10.26], [-0.0, 8.72, 10.18], [2.05, 5.82, 10.18], [-2.06, 4.36, 11.64], [2.06, 7.26, 11.65], [-4.11, 2.9, 13.06], [-0.0, 5.78, 13.11], [-2.05, 2.9, 13.1], [1.95, 7.21, 14.51], [-2.06, 4.29, 14.58], [0.0, 5.65, 16.07], [-4.12, 2.94, 15.98], [2.03, 5.84, 16.0], [-2.09, 4.45, 17.52], [1.85, 7.32, 17.46], [-2.11, 1.66, 31.29], [-2.11, 6.01, 31.29], [-0.57, 8.2, 30.43], [0.45, 5.29, 30.43], [-2.11, 3.84, 29.54], [-4.17, 5.29, 29.54], [-1.56, 6.81, 28.76], [1.44, 6.69, 28.76], [-0.06, 4.57, 27.89], [-4.17, 3.11, 27.89], [-2.64, 5.27, 27.11], [-1.58, 2.41, 27.11], [-0.06, 6.75, 26.22], [-2.11, 8.2, 26.21], [-3.64, 3.85, 25.33], [-0.58, 3.83, 25.33], [-2.11, 1.66, 24.51], [-2.11, 6.02, 24.51], [-0.6, 8.17, 23.7], [0.48, 5.32, 23.7], [-2.1, 3.84, 22.85], [-4.16, 5.28, 22.86], [-1.58, 6.74, 21.93], [1.52, 6.7, 21.92], [-0.08, 4.53, 21.19], [-4.08, 3.1, 21.2], [-2.61, 5.25, 20.12], [-1.6, 2.45, 20.05], [-0.15, 6.64, 19.38], [-2.11, 8.34, 19.66], [-4.11, 3.6, 18.59], [0.06, 3.69, 18.66], [-6.22, 4.57, 31.29], [2.0, 3.11, 31.29], [3.54, 5.3, 30.43], [-3.66, 8.2, 30.43], [-6.22, 6.74, 29.54], [-0.06, 2.39, 29.54], [2.55, 3.9, 28.76], [-2.67, 9.59, 28.76], [-4.17, 7.47, 27.89], [-0.06, 0.21, 27.89], [1.47, 2.36, 27.11], [-5.69, 5.32, 27.11], [-4.16, 9.65, 26.22], [2.0, 5.3, 26.21], [0.47, 0.95, 25.33], [-4.69, 6.73, 25.33], [-6.22, 4.57, 24.51], [2.0, 3.11, 24.51], [3.51, 5.26, 23.7], [-3.63, 8.23, 23.7], [-6.21, 6.75, 22.85], [-0.05, 2.38, 22.85], [2.55, 3.84, 21.93], [-2.6, 9.6, 21.92], [-4.19, 7.43, 21.19], [0.03, 0.2, 21.19], [1.51, 2.38, 20.1], [-5.7, 5.34, 20.06], [-4.18, 9.56, 19.4], [1.98, 5.45, 19.67], [0.02, 0.77, 18.6], [-4.11, 6.54, 18.66]], "largest_force_eV_per_A": 0.044}, "run_times": ["structure search with the learned potential PET-MAD and D3 (124 atoms): 304 s on 16 vCPUs (Intel Xeon).", "r²SCAN+rVV10 relaxation of a slab in our DFT code, 7 runs (60 to 124 atoms): 40 to 636 s each on 16 vCPUs (AMD EPYC, Intel Xeon).", "r²SCAN+rVV10 single point of a slab in our DFT code, 7 runs (60 to 124 atoms): 52 to 526 s each on 16 vCPUs (AMD EPYC, Intel Xeon)."]}